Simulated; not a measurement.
{"formula": "Ca2RuPt3Ge4", "space_group": "P-4m2", "property": "plasma frequency and Fermi velocity", "method": {"name": "r²SCAN", "program": "The DFT code and BoltzTraP2 26.3.1", "known_error": "In our tests on 28 metals, its plasma frequencies missed the measured ones by 13% in the median and were mostly too high, most of all in the magnets Fe and FeSn, at 1.7 and 2.6 times the measured."}, "notes": ["BoltzTraP2 interpolated the bands from 276 irreducible k-points. The sums over the Fermi surface are at 300 K, without spin–orbit coupling. The plasma frequency is Drude's, unscreened. All electrons are taken to have one mean free path λ, which isn't calculated. Correlations that make electrons heavier are left out."], "structure": {"cell": {"a": 4.215, "c": 10.36}, "sites": [["Ca", "2g", 0, 0.5, 0.2508], ["Ru", "1a", 0, 0, 0], ["Pt", "1b", 0.5, 0.5, 0], ["Pt", "2g", 0, 0.5, 0.632], ["Ge", "1c", 0.5, 0.5, 0.5], ["Ge", "1d", 0, 0, 0.5], ["Ge", "2g", 0, 0.5, 0.8728]], "relaxed_in": "r²SCAN", "starting_structure": "a calculated one from the Alexandria database"}, "values": {"plasma_frequency_eV": 4.08, "rms_fermi_velocity_1e5_m_per_s": 5.46, "resistivity_times_mean_free_path_1e-16_ohm_m2": 17.4, "lowest_plasma_frequency_eV": 2.85, "highest_plasma_frequency_eV": 4.57, "resistivity_times_mean_free_path_along_best_axis_1e-16_ohm_m2": 13.8, "resistivity_times_mean_free_path_along_worst_axis_1e-16_ohm_m2": 37.3}, "ground_state": {"method": "r²SCAN", "program": "dft", "energy_above_hull_meV_per_atom": 0, "magnetic_order": "none"}, "notes_on_the_results": {"notes": ["The plasma frequency is 4.57 eV in the ab plane and 2.85 along c, with a root mean square of 4.08. On their own k-mesh, these sums have 0.39 states per eV and atom at the Fermi level.", "The resistivity times λ is 13.8 × 10⁻¹⁶ Ω m² in the ab plane and 37.3 along c, with a harmonic mean of 17.4."]}, "run_times": {"this_property": ["r²SCAN single point with band energies (10 atoms, 256 k-points, bands at 50 k-points): 30 s on 4 vCPUs (AMD EPYC).", "r²SCAN single point with band energies, 4 runs (10 atoms, 256 k-points): from 16 s (bands at 126 k-points) to 41 s (bands at 320 k-points) on 16 vCPUs (AMD EPYC), summing to 1.9 min.", "BoltzTraP2, band interpolation and Boltzmann transport, 3 runs (10 atoms, 7 bands): from 5 s (50 irreducible k-points) to 7 s (126 irreducible k-points) on 4 vCPUs (Intel Xeon), summing to 18 s.", "Together these used 34 vCPU-minutes."]}}